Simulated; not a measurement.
{"subject": "Diffusion of one Os adatom on Si(100)-(2×1), with one H on each dimer atom", "series": ["Adatoms on Si(100)-(2×1), with one H on each dimer atom, in which the adatom changes"], "substrate": "The cell has H₂₄Si₅₆ and one adatom, in 10.87 × 10.87 Å at 90°, and is 25.8 Å high. The slab was cut from the bulk crystal, with 7 atomic layers and an H-capped back. The lowest 2 layers and their H are held. Its lattice constants are r²SCAN+rVV10's. This is the flat monohydride, whereas a wafer that was last cleaned in HF is rougher and richer in H. The clean slab was relaxed in each semilocal method, also from one random shake, which found nothing lower by over 0.02 eV.", "method": {"r²SCAN+rVV10": "Plane-wave PAW in the DFT code, with a cutoff of 570 eV (the middle of a smooth one), 2 × 2 k-points shifted off Γ, Gaussian smearing of 0.01 eV extrapolated to zero, and a dipole correction. Spin is collinear, with a free moment. Each site and saddle is converged to 0.03 eV/Å on DFT's own forces, and each saddle's DFT curvature along its path is negative or nearly zero, unless a doubt says otherwise. Forces had an SCF tolerance of 1e-6 eV an atom, which is looser than the default. Each energy had the default, and the program's search for lower electronic states.", "rev-vdW-DF2": "Converged in the same way in the same cell, with a cutoff of 510 eV. Its points began at r²SCAN+rVV10's, and it had no search of its own for other sites or paths.", "PBEsol": "Converged in the same way in the same cell, with a cutoff of 510 eV. Its points began at r²SCAN+rVV10's, and it had no search of its own for other sites or paths.", "HSE06+D3(BJ)": "Single points on r²SCAN+rVV10's structures, at 510 eV, with the search for lower electronic states. D3 has its published weights, under which its coefficients can jump along a path, so the barriers are HSE06's without it. Only each route's highest saddle was repeated.", "search": "The learned potential PET-MAD-S v1.6.0, corrected to this case's 142 r²SCAN+rVV10 points, proposed the structures. From 15 unlike places it found 24 sites and traced 237 paths between sites. Exchange with the surface's atoms isn't covered. Every energy here is DFT's, but which sites a saddle joins, and the stability of each point in other directions, rest on that corrected potential. Two uncorrected potentials also relaxed starts on and between the surface's caps, and gave no new low site. Routes that stop at a minimum beneath the surface weren't sought.", "left_out": "The energies have no zero-point or thermal part, and no spin–orbit coupling. The cell is neutral, and the surface has no defects but those named."}, "known_errors": ["Against 87 measured barriers on flat faces, mostly of metals, r²SCAN+rVV10's median error is 26% (0.08 eV), more often too high than too low, which misses our mark of 20%. Between cases that share an adatom or a substrate and differ by over 0.1 eV, it has the right order in 169 of 186 pairs, with a mean error of 47% of the mean difference. The measurements have errors too, and those of different laboratories sometimes differ severalfold. Only 9 of them aren't on metals (Ge(001), Si(001), TiO2(110), graphene), and there the median error is 31% (0.09 eV), or 26% in PBEsol.", "Against 26 measured adsorption energies of metal atoms, nearly all on metals, r²SCAN+rVV10's median error is 26% (0.53 eV; always guessing the measured median gives 15%), and it binds too strongly in 21. That misses our mark of 10%.", "A harder search from other starts, begun on another potential, was made for 19 random cases of this sort (4 slower ones, on the less symmetric faces above all, had not ended, and may do worse). It changed 1 of 18 barriers by over 0.03 eV (+0.12 eV), and 3 more had a value in only one of the searches. Rearranged structures are only met by chance, and it met one over 0.1 eV below the usual search's lowest in 4 of those cases. In one its lowest site was 0.1 eV (3%) lower.", "Thicker or wider slabs of this sort weren't tried with an adatom."], "meanings": "An adsorption energy is from the clean slab and the free atom, and is negative where the atom binds. A barrier for hopping is the highest saddle on the lowest route that was found from the adatom's lowest site to a copy of it, less that site's energy. A structure counts as rearranged, and not as a site, if an atom of the slab has left its place, or if the adatom lies over 2 Å below where it would touch the slab from above (by covalent radii). Hydrogen isn't counted in that height, and at a site the hydrogens may have turned, and one may have left its atom, by up to 4.2 Å.", "doubts": ["Some of these results are doubtful; see the notes after them."], "energies_eV": {"adsorption energy": {"r²SCAN+rVV10": -5.774, "rev-vdW-DF2": -5.978, "PBEsol": -6.819, "HSE06+D3(BJ)": -5.391}, "adsorption energy in the rearranged structure": {"r²SCAN+rVV10": -5.799}}, "not_found": ["r²SCAN+rVV10 has no barrier for hopping in the easiest direction, as its search ended with no route whose site and highest saddle it had both matched to converged ones."], "agreement_between_methods": ["The adsorption energy spans 1.428 eV among these 4 methods, or 24% of their mean size.", "They agree on the sign of each energy that more than one of them gives."], "sites_and_saddles_in_r²SCAN+rVV10": {"lowest site": {"nearest_neighbours_A": "1 Si at 2.21, 4 Si at 2.45, 2 Si at 2.60", "height_over_the_clean_slab's_outermost_atom_A": -1.81, "most_displaced_atom_of_the_slab": "Si, by 1.01 Å, with its neighbours 2 Si at 2.28, 1 Si at 2.34, 1 Os at 2.60 Å", "adatom's_Hirshfeld_moment_muB": 0.0, "highest_filled_and_lowest_empty_level_at_the_sampled_k_points_from_the_vacuum_eV": {"r²SCAN+rVV10": [-5.25, -4.19], "HSE06+D3(BJ)": [-5.45, -3.97]}, "atoms_around_the_adatom_A": "Os 0.00 0.00 0.00; Si 0.00 0.00 -2.21; Si 0.28 2.39 0.50; Si 2.39 0.28 0.50; Si -2.39 -0.28 0.50; Si -0.29 -2.39 0.50; Si 1.83 -1.83 -0.16; Si -1.83 1.83 -0.16; H 0.51 2.65 1.95; H 2.65 0.50 1.95; H -2.65 -0.51 1.95; H -0.51 -2.65 1.95; Si 1.35 1.35 -3.58; Si -1.35 -1.35 -3.58"}, "rearranged structure": {"energy_over_the_lowest_site_eV": -0.025, "place": "beneath the surface", "nearest_neighbours_A": "2 Si at 2.36, 2 Si at 2.37, 1 Si at 2.65, 2 Si at 2.67, 2 Si at 2.68", "height_over_the_clean_slab's_outermost_atom_A": -2.81, "most_displaced_atom_of_the_slab": "Si, by 0.54 Å", "adatom's_Bader_charge_e": -1.51, "adatom's_Hirshfeld_moment_muB": 0.56, "cell's_moment_muB": 2.0, "highest_filled_and_lowest_empty_level_at_the_sampled_k_points_from_the_vacuum_eV": {"r²SCAN+rVV10": [-4.23, -4.0]}, "atoms_around_the_adatom_A": "Os 0.00 0.00 0.00; Si 1.20 -1.20 1.63; Si -1.20 1.20 1.63; Si 1.39 1.39 -1.32; Si -1.39 -1.39 -1.32; Si 0.00 0.00 -2.65; Si 0.00 2.66 0.29; Si -2.66 0.00 0.29; Si 2.66 -0.01 0.29; Si 0.00 -2.66 0.29; H 1.15 -1.15 3.12; H -1.15 1.15 3.12"}}, "clean_surface": {"band_edges_on_a_Γ_centred_2x2_mesh_from_the_vacuum_eV": {"r²SCAN+rVV10": [-5.19, -3.77], "HSE06+D3(BJ)": [-5.43, -3.59]}, "the_same_at_the_k_points_of_the_adatom's_runs,_which_can_miss_the_edges": {"r²SCAN+rVV10": [-5.24, -3.56], "HSE06+D3(BJ)": [-5.49, -3.37]}}, "free_atom": {"moment_muB": {"r²SCAN+rVV10": 4.0, "rev-vdW-DF2": 4.0, "PBEsol": 4.0, "HSE06+D3(BJ)": 4.0}}, "notes_on_the_results": {"doubts": ["The search's lowest site opens no bond of the surface's caps. A separate start, with the atom inside one of the surface's bonds to H, gives no value, as it stuck in a high minimum in r²SCAN+rVV10, from which rev-vdW-DF2 relaxed on to a lower structure or spin.", "The search in r²SCAN+rVV10 stopped at its limit of paths or time, with rival routes untraced, so a barrier may be too high.", "The search met a structure in which the atom has gone beneath the surface, or displaced or reacted with its atoms, and which is 0.03 eV lower in r²SCAN+rVV10. So any barriers are those of a metastable adatom, and the barrier to that structure, which wasn't calculated, may be lower.", "At the lowest site the atom lies within the top layers, with six or more of their atoms around it, so it is no ordinary adatom."]}, "run_times": ["r²SCAN+rVV10 relaxation of a clean slab (80 atoms): 49 s on 16 vCPUs (AMD EPYC).", "search for sites and paths on the learned potential PET-MAD-S v1.6.0 (81 atoms): 3,495 s on 8 vCPUs (Intel Xeon).", "r²SCAN+rVV10 single points that steer the search in the DFT code, 44 runs (81 atoms): 11 to 36 s each on one H100.", "search for sites and paths on the learned potential PET-MAD-S v1.6.0, corrected to the DFT points so far, 7 runs (81 atoms): 2,847 to 16,598 s each on 16 vCPUs (AMD EPYC, Intel Xeon).", "r²SCAN+rVV10 points that settle a minimum, and its search for lower states, in the DFT code, 4 runs (81 atoms): 36 to 83 s each on one H100.", "r²SCAN+rVV10 points that settle a saddle, and its search for lower states, in the DFT code, 10 runs (81 atoms): 29 to 137 s each on one H100.", "search for sites between the caps, on the learned potential PET-MAD-S v1.6.0 (81 atoms): 86 s on 16 vCPUs (Intel Xeon).", "search for sites between the caps, on the learned potential PET-OMat-S v1.0.0 (81 atoms): 99 s on 16 vCPUs (AMD EPYC).", "r²SCAN+rVV10 single point of a clean slab, with the search for lower states, in the DFT code (80 atoms): 94 s on 16 vCPUs (Intel Xeon).", "r²SCAN+rVV10 states of a free atom in the DFT code (1 atoms): 363 s on 8 vCPUs (AMD EPYC).", "r²SCAN+rVV10 single point of a clean slab, for its band edges, in the DFT code (80 atoms): 6 s on one H200.", "rev-vdW-DF2 relaxation of a clean slab, 2 runs (80 atoms): 25 to 51 s each on 16 vCPUs (AMD EPYC).", "rev-vdW-DF2 points that settle a minimum, and its search for lower states, in the DFT code, 2 runs (81 atoms): 26 to 43 s each on one H100.", "PBEsol relaxation of a clean slab, 2 runs (80 atoms): 16 to 35 s each on 16 vCPUs (AMD EPYC).", "PBEsol points that settle a minimum, and its search for lower states, in the DFT code, 2 runs (81 atoms): 25 to 59 s each on one H100.", "rev-vdW-DF2 single point of a clean slab, with the search for lower states, in the DFT code (80 atoms): 38 s on 16 vCPUs (AMD EPYC).", "rev-vdW-DF2 states of a free atom in the DFT code (1 atoms): 53 s on 8 vCPUs (AMD EPYC).", "PBEsol single point of a clean slab, with the search for lower states, in the DFT code (80 atoms): 31 s on 16 vCPUs (AMD EPYC).", "PBEsol states of a free atom in the DFT code (1 atoms): 35 s on 8 vCPUs (AMD EPYC).", "HSE06+D3(BJ) single point of a clean slab, with the search for lower states, in the DFT code (80 atoms): 23 s on one H200.", "HSE06+D3(BJ) states of a free atom in the DFT code (1 atoms): 298 s on 8 vCPUs (AMD EPYC 9755).", "HSE06+D3(BJ) single point of a clean slab, for its band edges, in the DFT code (80 atoms): 9 s on one H200.", "HSE06+D3(BJ) single points, with the search for lower states, in the DFT code (81 atoms): 30 s on one H100."]}